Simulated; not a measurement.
{"series": "Loss of Br from ScBrZ2 as a radical, in the gas", "what_changes": "the ligand Z, which stays", "about": "These values are gathered from the members' own records, and the series may have further members that aren't given here. A pair of members is compared in the methods that have both. The methods disagree on it if two put it in opposite orders, each by more than any stated margin, and it's otherwise too close to tell if one is within that margin. Signs are counted likewise. A percentage is null where the mean size is within the margin. Agreement between methods doesn't show that they're right.", "quantities": [{"quantity": "the reaction's enthalpy at 298 K, in kJ/mol", "methods_and_checks": ["Single points, in Gaussian bases, on PBE0-D3(BJ) structures, with shared vibrational and spin–orbit terms. CCSD(T) is in a triple-zeta basis, with MP2's correction to quadruple zeta. A member may never have been made. The check that follows covers only the members that are marked as within it. On 30 measured transition metals' bond enthalpies (nearly all to F, Cl or methyl, and none of them to Zr or Hf), ωB97M-V is off by a mean of 18 kJ/mol (4.8%), and passes the marks that were set beforehand."], "members": [{"member": "ScCp2Br (Z = Cp)", "note": "ωB97M-V's reaction energy is 25 kJ/mol below CCSD(T)'s 461 (both electronic), so the main value is unsure.", "ωB97M-V": 412.2, "PBE0-D3(BJ)": 418.9, "r²SCAN-D4": 428.7, "ωB97M(2)": 435.9, "CCSD(T)": 437.4}, {"member": "ScCl2Br (Z = Cl)", "ωB97M-V": 414.1, "PBE0-D3(BJ)": 426.4, "r²SCAN-D4": 438.2, "ωB97M(2)": 430.7, "CCSD(T)": 436.7}, {"member": "ScBr3 (Z = Br)", "note": "ωB97M-V's reaction energy is 49 kJ/mol below CCSD(T)'s 474 (both electronic), so the main value is unsure. The DFT code warned of ScBr2 in CCSD(T) (reference not lowest), so that method's value is less sure.", "ωB97M-V": 407.7, "PBE0-D3(BJ)": 422.6, "r²SCAN-D4": 435.8, "ωB97M(2)": 426.7, "CCSD(T)": 456.8}], "agreement": {"margin": 4.0, "all methods": {"on_each_member's_sign": {"agree": 3, "disagree": 0}, "on_each_pair's_order": {"agree": 0, "disagree": 3}}, "PBE0-D3(BJ) against ωB97M-V": {"on_each_member's_sign": {"agree": 3, "disagree": 0}, "on_each_pair's_order": {"agree": 0, "disagree": 0, "too_close_to_tell": 3}, "mean_difference": 11.3, "mean_absolute_difference_as_percent_of_the_mean_size": 2.7, "mean_absolute_difference_in_changes_between_members_as_percent_of_their_mean_size": 128.1}, "r²SCAN-D4 against ωB97M-V": {"on_each_member's_sign": {"agree": 3, "disagree": 0}, "on_each_pair's_order": {"agree": 0, "disagree": 1, "too_close_to_tell": 2}, "mean_difference": 22.9, "mean_absolute_difference_as_percent_of_the_mean_size": 5.6, "mean_absolute_difference_in_changes_between_members_as_percent_of_their_mean_size": 181.2}, "ωB97M(2) against ωB97M-V": {"on_each_member's_sign": {"agree": 3, "disagree": 0}, "on_each_pair's_order": {"agree": 1, "disagree": 0, "too_close_to_tell": 2}, "mean_difference": 19.8, "mean_absolute_difference_as_percent_of_the_mean_size": 4.8, "mean_absolute_difference_in_changes_between_members_as_percent_of_their_mean_size": 110.9}, "CCSD(T) against ωB97M-V": {"on_each_member's_sign": {"agree": 3, "disagree": 0}, "on_each_pair's_order": {"agree": 0, "disagree": 2, "too_close_to_tell": 1}, "mean_difference": 32.3, "mean_absolute_difference_as_percent_of_the_mean_size": 7.9, "mean_absolute_difference_in_changes_between_members_as_percent_of_their_mean_size": 414.1}}}, {"quantity": "the length of the bond that breaks, in Å", "methods_and_checks": ["Relaxed in PBE0-D3(BJ), in the DFT code. On 33 measured gas-phase bond lengths, PBE0-D3(BJ) is off by a mean of 0.009 Å (0.5%), and passes the marks that were set beforehand."], "members": [{"member": "ScCp2Br (Z = Cp)", "PBE0-D3(BJ)": 2.529}, {"member": "ScCl2Br (Z = Cl)", "PBE0-D3(BJ)": 2.421}, {"member": "ScBr3 (Z = Br)", "PBE0-D3(BJ)": 2.417}]}]}